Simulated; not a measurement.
{"formula": "C26H38Ge2N4", "space_group": "P-1", "property": "electric field gradients and quadrupole couplings", "method": {"name": "r²SCAN+rVV10", "program": "dft", "known_error": "In our tests on 74 crystals, 83 quadrupole couplings of various elements lay typically 10% from the measured ones, and within 25% four times in five, though small ones can be far off."}, "notes": ["The gradients are for atoms at rest. Vzz is the tensor's principal value of largest size. A coupling is the size of eQVzz/h, for the isotope's tabulated quadrupole moment Q (Stone, IAEA, INDC(NDS)-0833, 2021). A site's number counts its element's sites in the structure's order.", "Our tests had no ²H, and no ¹⁴N in a molecule. Where water or a CH₃, NH₃ or NH₄ group turns, a measured coupling is an average, and can be far smaller.", "The remaining notes are on the crystal's structure and ground state.", "In a crystal of molecules, the gap in r²SCAN+rVV10 was typically 35 to 45% narrower than by G₀W₀ in our tests."], "caution": "Some of these results are doubtful; see the notes after them.", "values": {"sites": {"N1": {"Vzz_1e21_V_per_m2": -5.23, "asymmetry": 0.86, "Vzz_axis": "at 90° to its shortest bond (to C)", "isotope": "14N", "quadrupole_coupling_size_MHz": 2.58, "highest_NQR_line_MHz": 2.5}, "N2": {"Vzz_1e21_V_per_m2": -5.41, "asymmetry": 0.95, "Vzz_axis": "at 90° to its shortest bond (to C)", "isotope": "14N", "quadrupole_coupling_size_MHz": 2.67, "highest_NQR_line_MHz": 2.64}, "H1": {"Vzz_1e21_V_per_m2": 2.66, "asymmetry": 0.03, "isotope": "2H", "quadrupole_coupling_size_MHz": 0.184, "highest_NQR_line_MHz": 0.139}, "H2": {"Vzz_1e21_V_per_m2": 2.8, "asymmetry": 0.02, "isotope": "2H", "quadrupole_coupling_size_MHz": 0.194, "highest_NQR_line_MHz": 0.146}, "H3": {"Vzz_1e21_V_per_m2": 2.61, "asymmetry": 0.06, "isotope": "2H", "quadrupole_coupling_size_MHz": 0.18, "highest_NQR_line_MHz": 0.138}, "H4": {"Vzz_1e21_V_per_m2": 2.97, "asymmetry": 0.08, "isotope": "2H", "quadrupole_coupling_size_MHz": 0.205, "highest_NQR_line_MHz": 0.158}, "H5": {"Vzz_1e21_V_per_m2": 2.82, "asymmetry": 0.02, "isotope": "2H", "quadrupole_coupling_size_MHz": 0.195, "highest_NQR_line_MHz": 0.147}, "H6": {"Vzz_1e21_V_per_m2": 2.8, "asymmetry": 0.03, "isotope": "2H", "quadrupole_coupling_size_MHz": 0.194, "highest_NQR_line_MHz": 0.147}, "H7": {"Vzz_1e21_V_per_m2": 2.79, "asymmetry": 0.03, "isotope": "2H", "quadrupole_coupling_size_MHz": 0.193, "highest_NQR_line_MHz": 0.146}, "H8": {"Vzz_1e21_V_per_m2": 2.68, "asymmetry": 0.06, "isotope": "2H", "quadrupole_coupling_size_MHz": 0.185, "highest_NQR_line_MHz": 0.142}, "H9": {"Vzz_1e21_V_per_m2": 2.69, "asymmetry": 0.03, "isotope": "2H", "quadrupole_coupling_size_MHz": 0.186, "highest_NQR_line_MHz": 0.141}, "H10": {"Vzz_1e21_V_per_m2": 2.81, "asymmetry": 0.03, "isotope": "2H", "quadrupole_coupling_size_MHz": 0.194, "highest_NQR_line_MHz": 0.147}, "H11": {"Vzz_1e21_V_per_m2": 2.77, "asymmetry": 0.02, "isotope": "2H", "quadrupole_coupling_size_MHz": 0.191, "highest_NQR_line_MHz": 0.145}, "H12": {"Vzz_1e21_V_per_m2": 2.78, "asymmetry": 0.03, "isotope": "2H", "quadrupole_coupling_size_MHz": 0.192, "highest_NQR_line_MHz": 0.146}, "H13": {"Vzz_1e21_V_per_m2": 2.62, "asymmetry": 0.06, "isotope": "2H", "quadrupole_coupling_size_MHz": 0.181, "highest_NQR_line_MHz": 0.138}, "H14": {"Vzz_1e21_V_per_m2": 2.78, "asymmetry": 0.03, "isotope": "2H", "quadrupole_coupling_size_MHz": 0.192, "highest_NQR_line_MHz": 0.146}, "H15": {"Vzz_1e21_V_per_m2": 2.66, "asymmetry": 0.06, "isotope": "2H", "quadrupole_coupling_size_MHz": 0.184, "highest_NQR_line_MHz": 0.141}, "H16": {"Vzz_1e21_V_per_m2": 2.99, "asymmetry": 0.09, "isotope": "2H", "quadrupole_coupling_size_MHz": 0.206, "highest_NQR_line_MHz": 0.159}, "H17": {"Vzz_1e21_V_per_m2": 2.8, "asymmetry": 0.03, "isotope": "2H", "quadrupole_coupling_size_MHz": 0.194, "highest_NQR_line_MHz": 0.146}, "H18": {"Vzz_1e21_V_per_m2": 2.88, "asymmetry": 0.08, "isotope": "2H", "quadrupole_coupling_size_MHz": 0.199, "highest_NQR_line_MHz": 0.153}, "H19": {"Vzz_1e21_V_per_m2": 2.93, "asymmetry": 0.07, "isotope": "2H", "quadrupole_coupling_size_MHz": 0.202, "highest_NQR_line_MHz": 0.155}, "Ge": {"Vzz_1e21_V_per_m2": -24.0, "asymmetry": 0.53, "isotope": "73Ge", "quadrupole_coupling_size_MHz": 114, "highest_NQR_line_MHz": 18.5}, "C1": {"Vzz_1e21_V_per_m2": -0.58, "asymmetry": 0.27}, "C2": {"Vzz_1e21_V_per_m2": -2.26, "asymmetry": 0.37}, "C3": {"Vzz_1e21_V_per_m2": 2.46, "asymmetry": 0.13}, "C4": {"Vzz_1e21_V_per_m2": -0.047, "asymmetry": 0.85}, "C5": {"Vzz_1e21_V_per_m2": 0.35, "asymmetry": 0.61}, "C6": {"Vzz_1e21_V_per_m2": -2.17, "asymmetry": 0.33}, "C7": {"Vzz_1e21_V_per_m2": 0.34, "asymmetry": 0.22}, "C8": {"Vzz_1e21_V_per_m2": 1.87, "asymmetry": 0.36}, "C9": {"Vzz_1e21_V_per_m2": 2.46, "asymmetry": 0.35}, "C10": {"Vzz_1e21_V_per_m2": 0.37, "asymmetry": 0.51}, "C11": {"Vzz_1e21_V_per_m2": 1.87, "asymmetry": 0.32}, "C12": {"Vzz_1e21_V_per_m2": 2.47, "asymmetry": 0.1}, "C13": {"Vzz_1e21_V_per_m2": 2.27, "asymmetry": 0.24}}}, "structure": {"cell": {"a": 5.765, "b": 6.193, "c": 18.232, "alpha": 98.64, "beta": 91.24, "gamma": 99.88}, "sites": [["N", "2i", 0.0379, 0.0924, 0.3807], ["N", "2i", 0.1039, 0.1411, 0.7427], ["H", "2i", 0.0282, 0.4814, 0.5824], ["H", "2i", 0.0773, 0.8249, 0.838], ["H", "2i", 0.1045, 0.1524, 0.4962], ["H", "2i", 0.1189, 0.4969, 0.2152], ["H", "2i", 0.1078, 0.8827, 0.936], ["H", "2i", 0.1828, 0.6587, 0.1091], ["H", "2i", 0.2093, 0.8929, 0.0632], ["H", "2i", 0.2094, 0.4371, 0.8163], ["H", "2i", 0.2244, 0.6552, 0.5338], ["H", "2i", 0.2001, 0.2796, 1.002], ["H", "2i", 0.2397, 0.9288, 0.1614], ["H", "2i", 0.22, 0.5018, 0.9505], ["H", "2i", 0.296, 0.3239, 0.4461], ["H", "2i", 0.3577, 0.9353, 0.8823], ["H", "2i", 0.4053, 0.2491, 0.8114], ["H", "2i", 0.4087, 0.9771, 0.4534], ["H", "2i", 0.4439, 0.3382, 0.9468], ["H", "2i", 0.4397, 0.4077, 0.2901], ["H", "2i", 0.4079, 0.3493, 0.5925], ["Ge", "2i", 0.2018, 0.8931, 0.6885], ["C", "2i", 0.0394, 0.5772, 0.5363], ["C", "2i", 0.0752, 0.7856, 0.2921], ["C", "2i", 0.1112, 0.2445, 0.449], ["C", "2i", 0.1216, 0.1756, 0.8833], ["C", "2i", 0.143, 0.8261, 0.1125], ["C", "2i", 0.1567, 0.9196, 0.3612], ["C", "2i", 0.1695, 0.9411, 0.8849], ["C", "2i", 0.1782, 0.6008, 0.2676], ["C", "2i", 0.2179, 0.2603, 0.8124], ["C", "2i", 0.2539, 0.3329, 0.9494], ["C", "2i", 0.3436, 0.8708, 0.4019], ["C", "2i", 0.3611, 0.5514, 0.3097], ["C", "2i", 0.4455, 0.687, 0.3761]], "relaxed_in": "r²SCAN+rVV10", "starting_structure": "a measured one from the Crystallography Open Database"}, "ground_state": {"method": "r²SCAN+rVV10", "program": "dft", "energy_above_hull_meV_per_atom": 110, "magnetic_order": "none"}, "notes_on_the_results": {"notes": ["By Löwdin's projections, N1's p orbital along the axis of Vzz holds 1.54 electrons, and the two across it 1.25 each on average; N2's p orbital along the axis of Vzz holds 1.55 electrons, and the two across it 1.25 each on average. These counts move charge from anions to cations, so they compare only between sites with like neighbours, and to about 0.03 electron. In our tests such counts followed large changes of a gradient, but not always those of about 10%.", "Where the asymmetry is near 1, Vzz's sign and axis say little."]}, "run_times": {"this_property": ["r²SCAN+rVV10 single point with electric field gradients (70 atoms, 72 k-points): 30 s on 16 vCPUs (AMD EPYC).", "r²SCAN+rVV10 single point (70 atoms, 72 k-points): 50 s on 16 vCPUs (AMD EPYC).", "Together these used 21 vCPU-minutes."]}}